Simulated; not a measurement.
{"formula": "VAsO2", "space_group": "C2/m", "property": "magnetic moments under pressure", "method": {"name": "r²SCAN+U (U = 1 eV on V), from cells of slightly less and more volume with the shape and atoms relaxed, at 0 K", "program": "dft", "known_error": "In our tests of r²SCAN on three strongly magnetic metals, the net moment's fall with pressure was within 12% of the measured one in two of them, but three times too small in YFe₂, and in 29 crystals whose d ln m/d ln V was 1 or more, another meta-GGA found no magnetic order in half, and typically differed by a factor of two in the rest."}, "notes": ["The remaining notes are on the crystal's structure and ground state.", "r²SCAN+U can choose the wrong magnetic order, or give one to a crystal that really has none.", "With a U, an order of the d orbitals can distort a crystal far more than it really does."], "caution": "Some of these results are doubtful; see the notes after them.", "structure": {"cell": {"a": 5.253, "b": 2.967, "c": 6.52, "beta": 104.53}, "sites": [["V", "2a", 0, 0, 0], ["As", "2d", 0, 0.5, 0.5], ["O", "4i", 0.3916, 0, 0.166]], "relaxed_in": "r²SCAN+U (U = 1 eV on V)", "starting_structure": "a calculated one from the Alexandria database"}, "values": {"log_moment_slope_with_log_volume": null, "hydrostatic_bulk_modulus_GPa": 126}, "ground_state": {"method": "r²SCAN+U", "program": "dft", "energy_above_hull_meV_per_atom": 218, "magnetic_order": "antiferromagnetic"}, "notes_on_the_results": {"notes": ["With 2% less and more volume (steps of 0.02 in ln V), and the shape and atoms relaxed, in the same magnetic order, the pressure changes by +2.52 and −2.54 GPa, which is a bulk modulus of 126 GPa. Each 1% of volume changes a by 0.47%, b by 0.39% and c by 0.17%, and the angles too.", "The integral of the spin density's size, which is 0.51 μB per atom, changes by +1.09% when squeezed and by −0.43% when stretched. Those make no single slope, as where the spin state changes. The squeezed side alone gives a d ln m/d ln V of −0.54 and the stretched side −0.22, and neither counts as a result.", "The remaining notes are on the crystal's structure and ground state.", "The crystal's relaxation began in space group R-3m with 4 atoms in the primitive cell, and didn't keep that symmetry.", "The crystal comes out as a metal with its U, which suits insulators: a U favours moments, and an order of charges or orbitals that would open a gap can be missed."]}, "run_times": {"this_property": ["r²SCAN+U relaxation in a fixed cell, 9 runs (16 atoms, 576 k-points, spin-polarised): from 67 s (3 steps) to 1.9 min (4 steps) on 16 vCPUs (AMD EPYC), summing to 12 min."]}}